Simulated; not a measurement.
{"material": "amorphous SiO₂/largely crystalline HfO₂ with an oxide layer of 75% Dy and 25% Nb", "family": "dipole layers between amorphous silica and largely crystalline hafnia", "design": {"dopant": "Dy", "codopant": "Nb", "share": 25}, "added_cations_1e14_per_cm2": {"Dy": 5.44, "Nb": 1.81}, "method": "Learned potentials made this structure. NEP89 quenched the two films, and PET-MAD relaxed them, and then, with every mass set to 25 u, melted the middle of the stack at 5000 K, held it at 3200 K for 4.5 ps, cooled it to 1400 K in 9 ps and then to 100 K, and relaxed it. r²SCAN in our DFT code at 500 eV (PAW, Γ point, dipole correction) then relaxed it for up to 12 steps, towards 0.12 eV/Å. Atoms tagged 0 stayed where the potentials put them, and those tagged 2 moved as one body. The undoped stacks' and crystalline oxides' values were calculated beforehand in our DFT code, with the same PAW files. A threshold shift is the vacuum step of a blank, which is the same stack with a layer of HfO₂, less this stack's. The learned potential is poor for open 4f shells, so it melted Y in place of Dy, and only the DFT relaxation tells the two apart. There Dy is trivalent, with its 4f electrons held in the core, so their levels are left out of the gap.", "check_against_measurements": "This method missed its check: for six elements, differences between mean shifts were 0.32 V off, where 0.25 was allowed and predicting no change gives 0.44. That supports a large change's direction, and not its size. The other quantities are unchecked. Measured with Dy alone, in other stacks: about −0.25 V from a 1 nm cap, of which an unknown share reached the interface (Van Elshocht et al., Journal of Vacuum Science and Technology B 27, 209, 2009). No measured shift was compared for Nb.", "limits": "There is no silicon channel, gate metal or fixed charge, and the layer was put at the interface by hand. The potentials have no explicit long-range electrostatics. PET-MAD's energies favour large dipoles more than r²SCAN's do, so it probably exaggerates differences between layers. The slab's free faces can set its gap. The melt's height is fixed by an assumed volume for each oxide, which the added thickness mostly repeats.", "note": "This is one small glass. Its step scatters from glass to glass by 0.6 to 1.2 V, depending on the layer, so only the mean of many is a prediction. A state's shares are as our DFT code divides it among the atoms, and another division would give other shares.", "caution": "Some of these results are doubtful; see the notes after them.", "zero_of_the_shifts": "The blank only adds HfO₂ to HfO₂, which should shift nothing, yet its vacuum step lies 0.26 ± 0.05 V from that of the stack with no layer, for an unknown cause. So the zero of these shifts is unsure by about that much, and those from the blank were mostly more negative than the measured ones.", "threshold_shift_of_all_cells_V": {"mean": -0.32, "standard_error": 0.066, "cells": 128, "mean_from_the_stack_with_no_layer": -0.056}, "r2SCAN": {"vacuum_step_hafnia_less_silica_eV": -2.718, "slab_gap_eV": 3.452, "highest_filled_state_shares": {"Si": 0.04, "O": 0.94, "Hf": 0.0, "Dy": 0.02, "Nb": 0.0}, "lowest_empty_state_shares": {"Si": 0.0, "O": 0.38, "Hf": 0.29, "Dy": 0.03, "Nb": 0.29}, "threshold_shift_V": 1.024, "largest_force_left_eV_per_angstrom": 0.065, "dopants": {"Dy": {"effective_coordination_number": 4.84, "oxygen_bond_angstrom": 2.258, "share_of_its_oxygens_on_Si": 0.48, "share_of_its_oxygens_on_Hf": 0.44}, "Nb": {"effective_coordination_number": 5.22, "oxygen_bond_angstrom": 1.955, "share_of_its_oxygens_on_Si": 0.27, "share_of_its_oxygens_on_Hf": 0.36}}, "Si_O_Si_bridges": 40, "oxygens_on_one_Si": 16, "O_O_bonds": 0}, "structure_from_the_learned_potentials": {"cell_angstrom": [10.5, 10.5, 29.0], "elements": "Si O O O O O Si O O O O O Si Si O Si O O O Si O O O Si O Si Si Si O O Si Si O Si Si Si O O O Si Si O Si O O Si O O O O O Si O Si O O O O Si O Si O Si O O O O O O O O O O O O O O O Hf Hf O O O O O Hf Hf Hf Hf O O O O O O O Hf O Hf Hf O Hf O Hf Hf O O O O O Hf O O O O O O Hf O O O Hf O O Hf Hf O Hf O O Hf O Hf Hf O Hf O O O O O O Hf Hf O O O O O Dy Dy Dy O O O Dy O O O Dy O Nb O O Nb Dy", "tags": "1101111100111111100001001000011101100010000010000010101010100010111001111112221212212121112122112122222122211121121221121211111222122122111222111111111111111111111111", "positions_angstrom": [[2.738, 5.637, 13.451], [8.372, 8.208, 15.776], [5.498, 1.942, 7.584], [2.024, 8.772, 16.17], [1.915, 1.508, 12.84], [3.408, 7.327, 10.21], [2.337, 6.603, 9.245], [1.145, 0.981, 16.36], [8.62, 5.064, 6.485], [3.021, 6.167, 7.791], [1.39, 6.108, 12.678], [8.488, 3.768, 10.884], [3.895, 7.715, 11.723], [8.435, 2.187, 10.818], [0.641, 3.292, 14.378], [8.119, 3.162, 17.506], [7.033, 5.685, 11.598], [2.45, 4.68, 5.582], [6.457, 4.384, 7.813], [3.416, 8.642, 6.046], [3.221, 0.674, 7.224], [8.177, 5.801, 9.09], [1.993, 8.897, 6.842], [6.089, 3.212, 6.762], [5.458, 3.716, 15.109], [8.752, 9.887, 7.107], [2.376, 6.126, 6.276], [6.188, 8.374, 7.596], [5.011, 3.895, 5.759], [4.165, 1.837, 9.713], [0.703, 5.288, 11.406], [5.491, 1.694, 10.725], [9.232, 0.253, 5.807], [6.238, 9.271, 10.73], [7.089, 7.81, 14.738], [0.744, 7.982, 7.368], [3.233, 3.182, 7.577], [9.786, 8.64, 7.279], [1.102, 7.61, 8.898], [7.53, 5.58, 7.6], [8.826, 3.444, 6.386], [0.48, 1.343, 7.425], [0.002, 1.269, 5.865], [3.533, 9.895, 5.015], [1.666, 5.399, 10.091], [3.462, 3.5, 5.978], [7.404, 2.807, 5.914], [4.726, 8.61, 6.979], [8.807, 0.345, 8.426], [3.287, 2.171, 5.071], [7.348, 0.363, 14.579], [3.953, 1.818, 8.126], [0.747, 3.721, 11.8], [2.821, 0.724, 5.618], [9.749, 5.934, 11.173], [9.991, 2.781, 5.458], [7.012, 1.826, 10.087], [9.069, 2.975, 7.928], [8.291, 5.35, 10.666], [6.768, 6.92, 7.178], [9.789, 1.638, 8.485], [0.836, 6.633, 6.438], [1.531, 3.039, 13.058], [7.237, 9.408, 6.933], [5.396, 2.758, 11.929], [9.864, 1.796, 10.078], [8.486, 1.471, 12.272], [3.229, 7.18, 5.364], [1.272, 0.677, 5.104], [7.743, 9.613, 11.232], [4.03, 6.238, 12.58], [6.179, 8.732, 9.185], [2.202, 7.018, 18.807], [4.43, 6.557, 17.422], [5.769, 8.516, 15.373], [10.055, 5.325, 23.936], [1.998, 5.33, 23.975], [7.566, 3.582, 22.167], [0.448, 0.252, 19.876], [0.85, 0.075, 23.556], [9.581, 0.054, 18.434], [10.092, 3.574, 21.978], [1.999, 8.824, 23.975], [2.206, 0.244, 18.828], [4.8, 5.336, 23.917], [7.767, 0.06, 19.522], [3.43, 8.829, 22.44], [9.713, 3.55, 19.898], [2.353, 6.856, 16.738], [5.921, 8.132, 19.46], [4.801, 1.836, 23.918], [8.282, 8.807, 20.368], [10.092, 7.076, 21.979], [4.841, 7.081, 21.958], [0.787, 4.902, 19.851], [3.712, 2.146, 20.225], [8.683, 5.332, 22.463], [4.12, 9.216, 17.891], [8.682, 1.832, 22.462], [0.85, 7.077, 23.557], [7.568, 7.084, 22.167], [6.091, 0.084, 23.55], [4.8, 8.834, 23.914], [4.174, 7.066, 19.67], [0.852, 3.576, 23.557], [2.312, 0.076, 22.157], [4.84, 3.58, 21.962], [9.739, 3.284, 17.768], [7.149, 9.88, 17.696], [3.548, 5.188, 20.332], [6.092, 3.583, 23.55], [3.59, 0.388, 15.153], [7.68, 3.388, 19.075], [7.24, 5.334, 23.98], [4.263, 1.129, 17.508], [2.314, 3.58, 22.16], [10.055, 8.833, 23.934], [5.75, 3.522, 19.861], [6.096, 5.508, 20.035], [2.002, 1.826, 23.975], [3.617, 8.881, 20.397], [6.092, 7.084, 23.547], [9.459, 7.092, 18.597], [7.587, 8.39, 13.356], [5.838, 8.402, 17.344], [7.561, 6.896, 19.662], [0.74, 8.866, 20.269], [3.432, 1.829, 22.443], [7.243, 1.836, 23.985], [7.564, 0.086, 22.168], [2.397, 3.669, 19.565], [7.24, 8.835, 23.981], [3.43, 5.331, 22.442], [4.217, 0.212, 19.494], [2.312, 7.079, 22.155], [8.682, 8.835, 22.461], [8.928, 1.609, 20.382], [0.665, 5.818, 16.515], [2.56, 3.91, 17.685], [4.839, 0.082, 21.961], [10.06, 1.826, 23.931], [10.09, 0.073, 21.976], [0.44, 6.987, 19.904], [5.777, 5.111, 16.527], [2.91, 8.692, 12.52], [9.947, 10.044, 13.932], [7.774, 4.451, 16.609], [6.086, 1.18, 19.708], [5.344, 3.794, 17.974], [8.908, 10.394, 16.249], [5.73, 4.633, 12.884], [1.894, 10.132, 13.719], [7.656, 1.814, 16.792], [6.811, 6.194, 14.856], [0.889, 2.316, 19.872], [0.986, 3.356, 16.4], [5.363, 0.11, 11.076], [7.02, 6.659, 17.652], [2.906, 4.018, 13.294], [9.05, 6.324, 16.604], [2.978, 6.093, 14.971], [8.286, 10.216, 13.053], [8.816, 5.387, 20.416], [5.43, 8.165, 11.609], [2.713, 0.034, 16.821], [5.532, 1.574, 15.716]]}, "structure_after_r2SCAN": {"cell_angstrom": [10.5, 10.5, 29.0], "elements": "Si O O O O O Si O O O O O Si Si O Si O O O Si O O O Si O Si Si Si O O Si Si O Si Si Si O O O Si Si O Si O O Si O O O O O Si O Si O O O O Si O Si O Si O O O O O O O O O O O O O O O Hf Hf O O O O O Hf Hf Hf Hf O O O O O O O Hf O Hf Hf O Hf O Hf Hf O O O O O Hf O O O O O O Hf O O O Hf O O Hf Hf O Hf O O Hf O Hf Hf O Hf O O O O O O Hf Hf O O O O O Dy Dy Dy O O O Dy O O O Dy O Nb O O Nb Dy", "tags": "1101111100111111100001001000011101100010000010000010101010100010111001111112221212212121112122112122222122211121121221121211111222122122111222111111111111111111111111", "positions_angstrom": [[2.961, 5.193, 13.244], [8.756, 7.648, 15.489], [5.498, 1.942, 7.584], [2.218, 8.124, 15.978], [2.116, 1.14, 12.278], [3.453, 7.247, 10.182], [2.345, 6.574, 9.228], [1.327, 0.277, 16.014], [8.62, 5.064, 6.485], [3.021, 6.167, 7.791], [1.532, 5.728, 12.662], [8.173, 3.701, 11.14], [3.968, 7.456, 11.712], [8.348, 2.106, 10.84], [0.816, 2.562, 14.059], [8.415, 2.493, 17.213], [7.103, 5.872, 11.447], [2.45, 4.68, 5.582], [6.457, 4.384, 7.813], [3.416, 8.642, 6.046], [3.221, 0.674, 7.224], [8.285, 5.684, 9.052], [1.993, 8.897, 6.842], [6.089, 3.212, 6.762], [5.754, 3.252, 14.808], [8.752, 9.887, 7.107], [2.376, 6.126, 6.276], [6.188, 8.374, 7.596], [5.011, 3.895, 5.759], [4.153, 1.742, 9.704], [0.808, 5.047, 11.331], [5.487, 1.553, 10.667], [9.232, 0.253, 5.807], [6.198, 9.131, 10.709], [7.528, 7.234, 14.398], [0.744, 7.982, 7.368], [3.233, 3.182, 7.577], [9.786, 8.64, 7.279], [1.111, 7.593, 8.904], [7.53, 5.58, 7.6], [8.826, 3.444, 6.386], [0.48, 1.343, 7.425], [0.002, 1.269, 5.865], [3.533, 9.895, 5.015], [1.718, 5.311, 10.018], [3.462, 3.5, 5.978], [7.404, 2.807, 5.914], [4.726, 8.61, 6.979], [8.807, 0.345, 8.426], [3.287, 2.171, 5.071], [7.352, -0.164, 14.389], [3.953, 1.818, 8.126], [0.83, 3.458, 11.584], [2.821, 0.724, 5.618], [9.837, 5.671, 11.163], [9.991, 2.781, 5.458], [6.999, 1.704, 10.01], [9.069, 2.975, 7.928], [8.333, 5.297, 10.633], [6.768, 6.92, 7.178], [9.789, 1.638, 8.485], [0.836, 6.633, 6.438], [1.68, 2.619, 12.694], [7.237, 9.408, 6.933], [5.454, 2.589, 11.874], [9.787, 1.874, 10.078], [8.438, 1.29, 12.239], [3.229, 7.18, 5.364], [1.272, 0.677, 5.104], [7.736, 9.456, 11.096], [4.185, 5.885, 12.361], [6.12, 8.619, 9.182], [2.502, 6.238, 18.544], [4.729, 5.843, 17.189], [6.109, 7.714, 15.043], [10.345, 4.551, 23.607], [2.288, 4.557, 23.646], [7.856, 2.809, 21.838], [0.714, -0.519, 19.552], [1.14, -0.699, 23.226], [9.842, -0.682, 18.129], [10.382, 2.801, 21.649], [2.289, 8.05, 23.646], [2.466, -0.47, 18.515], [5.089, 4.563, 23.588], [8.027, -0.683, 19.21], [3.72, 8.056, 22.111], [9.992, 2.796, 19.582], [2.648, 6.237, 16.479], [6.216, 7.415, 19.117], [5.091, 1.062, 23.589], [8.576, 8.05, 20.039], [10.382, 6.303, 21.65], [5.131, 6.308, 21.629], [1.077, 4.127, 19.52], [3.986, 1.366, 19.924], [8.973, 4.559, 22.134], [4.352, 8.483, 17.518], [8.972, 1.059, 22.133], [1.14, 6.304, 23.228], [7.858, 6.311, 21.838], [6.381, -0.689, 23.221], [5.09, 8.06, 23.585], [4.494, 6.28, 19.346], [1.141, 2.802, 23.228], [2.602, -0.697, 21.828], [5.13, 2.806, 21.633], [10.038, 2.536, 17.47], [7.395, 9.22, 17.39], [3.877, 4.365, 19.99], [6.382, 2.81, 23.221], [3.755, -0.058, 14.892], [7.963, 2.672, 18.781], [7.53, 4.56, 23.651], [4.546, 0.376, 17.268], [2.604, 2.806, 21.831], [10.345, 8.059, 23.605], [6.008, 2.759, 19.491], [6.377, 4.774, 19.604], [2.291, 1.052, 23.646], [3.913, 8.109, 20.063], [6.382, 6.31, 23.218], [9.76, 6.318, 18.246], [7.988, 8.006, 13.099], [6.113, 7.754, 17.007], [7.867, 6.167, 19.28], [1.021, 8.093, 19.938], [3.721, 1.055, 22.114], [7.532, 1.062, 23.656], [7.854, -0.688, 21.839], [2.66, 2.864, 19.264], [7.529, 8.062, 23.652], [3.72, 4.558, 22.113], [4.487, -0.549, 19.163], [2.601, 6.306, 21.826], [8.972, 8.061, 22.132], [9.189, 0.854, 20.063], [1.011, 5.117, 16.215], [2.871, 2.978, 17.388], [5.129, -0.691, 21.632], [10.349, 1.052, 23.602], [10.38, -0.701, 21.647], [0.716, 6.212, 19.576], [6.114, 4.478, 16.282], [2.939, 8.306, 12.588], [10.054, 9.829, 13.749], [8.111, 3.812, 16.352], [6.365, 0.476, 19.415], [5.696, 2.987, 17.552], [9.198, 9.828, 15.962], [6.164, 4.409, 12.667], [1.929, 9.956, 13.48], [7.912, 1.17, 16.502], [7.422, 5.586, 14.482], [1.152, 1.536, 19.614], [1.239, 2.717, 16.074], [5.355, -0.02, 11.045], [7.345, 6.039, 17.273], [3.001, 3.589, 13.035], [9.371, 5.683, 16.172], [3.369, 5.52, 14.767], [8.362, 9.938, 12.87], [9.107, 4.648, 20.088], [5.456, 8.052, 11.659], [2.943, -0.634, 16.515], [5.731, 1.116, 15.508]]}, "notes_on_the_results": {"known_limit": "Where our DFT code holds a lanthanide's 4f shell in the core, it uses pslibrary's PAW files with an added f projector. That projector was set by agreement with VASP, so a repeat in VASP isn't wholly independent. "}, "run_times": ["melt and quench of 2 cells with the learned potential PET-MAD, 64 runs (166 atoms): 2,020 to 5,031 s each on 4 vCPUs (AMD EPYC, Intel Xeon).", "r²SCAN relaxation in our DFT code, 128 runs (166 atoms): 117 to 952 s each on 16 vCPUs (AMD EPYC, Intel Xeon).", "HSE06 single point in our DFT code, 4 runs (166 atoms): 514 to 1,185 s each on 16 vCPUs (AMD EPYC, Intel Xeon)."]}